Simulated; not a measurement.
{"formula": "Mg2MnNbN4", "space_group": "P2/m", "property": "magnetic ground state among collinear orders", "method": {"name": "r²SCAN", "program": "dft", "known_error": "On metals of V to Ni other than oxides and halides in our tests, it told rightly whether a magnet has a net moment or is an antiferromagnet in 82 of 96, made strong magnets' net moments 14% too large on average, and gave moments to 13 of 22 that have no magnetic order. Its competing phases and elements may have used any of our builds. Put on one zero, their energies agreed within 0.13 meV per atom in nine of ten, but about one magnetic run in fifty ended in another state."}, "notes": ["The moments are spins alone, and a site's is that within a sphere whose radius is about 0.4 of its atom's shortest bond.", "The polarisation is averaged over about 0.1 eV.", "Moments that are too large can reverse the polarisation's sign, as they do in iron.", "In our tests r²SCAN made most magnetic metals' net moments too large, a few by over half. A weak moment can be several times too large, and even a large one may not be real."], "caution": "Some of these results are doubtful; see the notes after them.", "values": {"magnetic_order": "ferromagnetic", "kind_of_order_is_decided_in_this_method": false, "net_moment_μB_per_formula_unit": 3.69, "magnetisation_T": 0.53, "site_moments_μB": {"Mn": 3.17, "Nb": 0.05}, "spin_polarisation_at_fermi_level_percent": 34, "list_of_orders": [{"order": "parallel spins", "energy_meV_per_magnetic_atom": 0}, {"order": "spins opposed in none of the Mn–Mn pairs at 3.09 Å, half at 5.20 Å and none at 5.28 Å", "energy_meV_per_magnetic_atom": 4.4}, {"order": "spins opposed in none of the Mn–Mn pairs at 3.09 Å, none at 5.20 Å and all at 5.28 Å", "energy_meV_per_magnetic_atom": 10.9}, {"order": "spins opposed in none of the Mn–Mn pairs at 3.09 Å, all at 5.20 Å and all at 5.28 Å", "energy_meV_per_magnetic_atom": 13.8}, {"order": "spins opposed in all of the Mn–Mn pairs at 3.09 Å, all at 5.20 Å and all at 5.28 Å", "energy_meV_per_magnetic_atom": 20}]}, "structure": {"cell": {"a": 5.2, "b": 3.087, "c": 5.283, "beta": 107.89}, "sites": [["Mg", "1a", 0, 0, 0], ["Mg", "1e", 0.5, 0.5, 0], ["Mn", "1f", 0, 0.5, 0.5], ["Nb", "1g", 0.5, 0, 0.5], ["N", "2m", 0.2506, 0, 0.7383], ["N", "2n", 0.2495, 0.5, 0.2703]], "relaxed_in": "r²SCAN", "starting_structure": "a calculated one from the Alexandria database"}, "ground_state": {"method": "r²SCAN", "program": "dft", "energy_above_hull_meV_per_atom": 69}, "notes_on_the_results": {"notes": ["By their coarse meshes of k-points, the list's energies can be several meV off.", "The magnetic order is undecided, since the lowest states are too close to rank with confidence. One of them has opposed spins and no net moment, and the values are for another.", "This is the lowest state found from ten collinear starts. The list's distances and energies, per Mn, are from rougher runs with fewer k-points, on the structure relaxed from parallel spins. With the two compared states relaxed and with the full k-points, the best other state of short period (spins opposed in none of the pairs at 3.09 Å, none at 5.20 Å and all at 5.28 Å) lies 9.8 meV per Mn higher. An order that turns over less often, as with two layers up and two down, or unevenly, as with one spin in four, lies closer to parallel spins, at +3.8 meV per Mn with the full k-points, but isn't counted as the best other state. The list leaves out further states, from +18.3 up.", "Without a U, r²SCAN may turn an insulating nitride with moments into a metal: in our tests HSE06 opened a gap of over 0.3 eV in 12 of 40 such metals."]}}